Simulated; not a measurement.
{"series": "Single impacts of Ar on Si(100)-(2×1), with one NH₂ and one H on each dimer, and every NH₂ on the same side of the row, along the normal, aimed at a point 0.1 Å from the highest Si atom", "what_changes": "the impact's energy", "about": "These values are gathered from the members' own records, and the series may have further members that aren't given here. A pair of members is compared in the methods that have both. The methods disagree on it if two put it in opposite orders, each by more than any stated margin, and it's otherwise too close to tell if one is within that margin. Signs are counted likewise. A percentage is null where the mean size is within the margin. Agreement between methods doesn't show that they're right.", "quantities": [{"quantity": "the share of its energy that the projectile takes away, in %", "methods_and_checks": ["Each value is from one trajectory of a neutral atom into a slab at rest, by Born–Oppenheimer dynamics in VASP in the functional that is named. It hasn't been checked against measurements. The periodic cells are small, which can change what leaves and the damage. Such cells were tested against much larger ones with Ar, on a learned potential. Where either cell lost an atom off its top, both lost as many in about 70%. The counts of broken bonds differed by 28% of their mean. Bonds are judged by distance."], "members": [{"member": "25 eV", "note": "In r²SCAN: The Ar is reflected, and keeps 0.59 eV (2.3% of its energy). Nothing else leaves within 330 fs. The impact reaches the slab's back, so the slab wasn't relaxed. Its own record lists a doubt.", "r²SCAN": 2.3}, {"member": "50 eV", "note": "In r²SCAN: The Ar is reflected, and keeps 0.75 eV (1.5% of its energy). Knocked off the top: H. Its own record lists a doubt.", "r²SCAN": 1.5, "PBEsol": 0.8, "RPBE": 2.3}]}, {"quantity": "the projectile's greatest depth beneath the host's highest atom, in Å", "methods_and_checks": ["Each value is from one trajectory of a neutral atom into a slab at rest, by Born–Oppenheimer dynamics in VASP in the functional that is named. It hasn't been checked against measurements."], "members": [{"member": "25 eV", "note": "Its own record lists a doubt.", "r²SCAN": -0.82}, {"member": "50 eV", "note": "Its own record lists a doubt.", "r²SCAN": 0.05, "PBEsol": 0.35, "RPBE": -0.03}]}, {"quantity": "the greatest kinetic energy of any of the slab's atoms, in eV", "methods_and_checks": ["Each value is from one trajectory of a neutral atom into a slab at rest, by Born–Oppenheimer dynamics in VASP in the functional that is named. It hasn't been checked against measurements."], "members": [{"member": "25 eV", "note": "Its own record lists a doubt.", "r²SCAN": 11.97}, {"member": "50 eV", "note": "Its own record lists a doubt.", "r²SCAN": 19.89, "PBEsol": 13.39, "RPBE": 19.48}]}, {"quantity": "the potential energy at the step with the greatest force on the projectile, in eV", "methods_and_checks": ["Single points in VASP on structures from one r²SCAN trajectory for each member, counted from the slab at rest and the projectile far away. All the methods share those structures, and what an impact leaves is partly chance, so their agreement doesn't make a jump between members a trend. No such energy has been checked against a measurement."], "members": [{"member": "25 eV", "note": "Its own record lists a doubt.", "r²SCAN": 7.77, "r²SCAN+rVV10": 7.66, "PBEsol": 7.23, "RPBE": 7.99}, {"member": "50 eV", "note": "Its own record lists a doubt.", "r²SCAN": 11.77, "r²SCAN+rVV10": 11.64, "PBEsol": 10.89, "RPBE": 11.82}], "agreement": {"margin": 0.2, "all methods": {"on_each_member's_sign": {"agree": 2, "disagree": 0}, "on_each_pair's_order": {"agree": 1, "disagree": 0}}, "r²SCAN+rVV10 against r²SCAN": {"on_each_member's_sign": {"agree": 2, "disagree": 0}, "on_each_pair's_order": {"agree": 1, "disagree": 0}, "mean_difference": -0.12, "mean_absolute_difference_as_percent_of_the_mean_size": 1.2, "mean_absolute_difference_in_changes_between_members_as_percent_of_their_mean_size": 0.5}, "PBEsol against r²SCAN": {"on_each_member's_sign": {"agree": 2, "disagree": 0}, "on_each_pair's_order": {"agree": 1, "disagree": 0}, "mean_difference": -0.71, "mean_absolute_difference_as_percent_of_the_mean_size": 7.3, "mean_absolute_difference_in_changes_between_members_as_percent_of_their_mean_size": 8.5}, "RPBE against r²SCAN": {"on_each_member's_sign": {"agree": 2, "disagree": 0}, "on_each_pair's_order": {"agree": 1, "disagree": 0}, "mean_difference": 0.135, "mean_absolute_difference_as_percent_of_the_mean_size": 1.4, "mean_absolute_difference_in_changes_between_members_as_percent_of_their_mean_size": 4.2}}}]}